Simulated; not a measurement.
{"title": "Dissociative adsorption, on bare Al(111): GeH₄ dissociates at its bond to H", "sort": "dissociative adsorption", "process": "Steps of this sort occur in chemical vapour and atomic layer deposition. These molecules and this surface are one of many combinations that were calculated for comparison, and need not be a working process.", "equation": "GeH₄ → GeH₃* + H*", "notation": "A star marks what is bound to the surface.", "surface": "bare Al(111)", "molecules": ["GeH₄, germane"], "series": [{"series": "on several surfaces: GeH₄ dissociates at its bond to H", "what_changes": "the surface", "here": "bare Al(111)"}, {"series": "on bare Al(111): MH₄ dissociates at its bond to H", "what_changes": "the central atom M", "here": "Ge"}], "method": {"slab": "The slab was cut from the bulk crystal, with 4 atomic layers. The lowest 2 are held at the bulk's places. The cell has r²SCAN+rVV10's own lattice constants. For this record DFT relaxed all but the 32 held atoms of the slab's 64 (Al₆₄), in a periodic cell of 11.28 by 11.28 Å at 120° (1.10 nm²) that is 25 Å high.", "dft": "Plane-wave PAW DFT in our DFT code, with a cutoff of 510 eV (around which the plane waves fade out), a 3×3 mesh of k-points centred on Γ, Gaussian smearing of 0.2 eV and a dipole correction. Each gas is one molecule in a box, at the same cutoff. Structures were converged on r²SCAN+rVV10's own forces, to 0.03 eV/Å unless a doubt says otherwise, by our optimiser, in which a learned potential only chooses the next point. Each energy is then a single point with a search for lower electronic states, magnetic ones included. The values in rev-vdW-DF2 and RPBE are such single points on r²SCAN+rVV10's structures, and not those methods' own minima or saddles. RPBE has no dispersion term, so can put a state that dispersion binds, as it does a large adsorbed molecule, far too high.", "search": "Paths were searched with the potential PET-MAD (PET-MAD-S 1.6, learned from r²SCAN without spin), with D3(BJ) added. From 6 choices of reacting atoms it relaxed 206 poses with the bonds half made, tried to climb from 26 of them to saddles, and drove the bonds from 20 other starts, and found 27 paths, repeats included. The choices were of these sorts: over one Al atom; with the molecule's Ge brought to an Al atom bonded to nine Al, and its H to an Al atom bonded to nine Al; with only the ligand brought to an Al atom bonded to nine Al. A second learned potential made 136 further searches for saddles and relaxed 200 poses of the adsorbed gas. The path that is given began as the second potential's proposal. 8 of the lowest paths were then tried in DFT. The record gives one that runs downhill from the gas if there is one, and otherwise the lowest, preferring those without side reactions. Each saddle has a negative curvature in DFT, and was followed down on both sides. A lower path, or another reaction altogether, may exist. Any barrier between the gas and the path's start wasn't searched for in DFT.", "zero_point_terms": "They are harmonic, from the vibrations of 6 atoms at and around the reacting bonds, with all the others held. Each is for r²SCAN+rVV10's own states, and needn't suit a method whose value is between others.", "warnings": "The optimiser's points go through the program's interface for dynamics, which can warn of a trajectory's energy whenever the search jumps to an unrelated structure. A real change of electronic state at a given structure shows against its single point, and is then listed as a doubt."}, "known_errors": ["This sort of step missed our check against measurements. Against 10 barriers from the gas to the dissociation of H₂, CH₄ and NH₃ on elemental metals, derived from experiments, r²SCAN+rVV10 was off by 0.34 eV on average (55% of their mean size), and too low in 9. Of 24 differences over 0.3 eV between those cases, r²SCAN+rVV10 had the right sign in 24, and was off by 0.26 eV (35%) on average. Most of the references are for a rigid face, where ours relaxes. That of H₂ on Ru is on the way in from the gas, where ours is a later saddle. No precursor was checked.", "In 97 random steps of this kind, searched with one potential, a second search with twice the tries found a path more than 0.1 eV lower, or one with no barrier, in 16, where barriers averaged 0.9 eV. Three slower ones hadn't ended, and neither search can find a mechanism that wasn't among its routes.", "On our structures, mostly of non-metals, VASP's single points repeated 133 of r²SCAN+rVV10's barriers to 0.008 eV on average (1% of their mean size), and 159 reaction energies to 0.012 eV (1%). A finer k-mesh moved such values by under 0.01 eV on average (under 1%), and by 0.17 eV at most.", "Energies are electronic ones, extrapolated to no smearing, with no zero-point, thermal or entropy terms and no spin–orbit coupling. They hold for this slab and coverage, and the slab's size wasn't varied for this case."], "reacting_bonds": {"site_and_mechanism": "over one Al atom", "bonds_to_break": ["Ge65–H67"], "pairs_that_the_search_drew_together": ["Ge65–Al51", "H67–Al51"]}, "outcome": "One saddle was found on the path.", "values": [{"quantity": "barrier", "definition": "The energy of the saddle less that of the path's start.", "eV": {"r²SCAN+rVV10": 0.67, "rev-vdW-DF2": 0.65, "RPBE": 0.8}, "agreement": "The slab's 2 methods with dispersion span 0.02 eV, or 3% of r²SCAN+rVV10's value.", "zero_point_term_to_add_eV": {"r²SCAN+rVV10": -0.11}}, {"quantity": "saddle's energy from the gas", "definition": "The energy of the saddle less that of the reactants apart. It's negative where the saddle lies below the gas's level.", "eV": {"r²SCAN+rVV10": 0.47, "rev-vdW-DF2": 0.44, "RPBE": 0.88}, "agreement": "The slab's 2 methods with dispersion agree on the sign, and span 0.03 eV, or 6% of r²SCAN+rVV10's value. RPBE, without dispersion, has the same sign as r²SCAN+rVV10.", "zero_point_term_to_add_eV": {"r²SCAN+rVV10": -0.1}}, {"quantity": "reverse barrier", "definition": "The energy of the saddle less that of the path's end.", "eV": {"r²SCAN+rVV10": 0.57, "rev-vdW-DF2": 0.56, "RPBE": 0.51}, "agreement": "The slab's 2 methods with dispersion span 0.01 eV, or 2% of r²SCAN+rVV10's value.", "zero_point_term_to_add_eV": {"r²SCAN+rVV10": -0.04}}, {"quantity": "largest rise", "definition": "Each method's own largest rise from one state to a later one, between the reactants and the products, among the states that it calculated. In r²SCAN+rVV10 it's from the path's start to the saddle.", "eV": {"r²SCAN+rVV10": 0.67, "rev-vdW-DF2": 0.65, "RPBE": 0.88}, "agreement": "The slab's 2 methods with dispersion span 0.02 eV, or 3% of r²SCAN+rVV10's value.", "zero_point_term_to_add_eV": {"r²SCAN+rVV10": -0.11}}, {"quantity": "adsorption energy", "definition": "The energy of the path's start less that of the reactants apart. It's negative where the gas binds, before it reacts. Only places near the reacting sites were searched.", "eV": {"r²SCAN+rVV10": -0.2, "rev-vdW-DF2": -0.2, "RPBE": 0.08}, "agreement": "The slab's 2 methods with dispersion agree on the sign, and span 0.00 eV, or 0% of r²SCAN+rVV10's value. RPBE, without dispersion, has the opposite sign to r²SCAN+rVV10.", "zero_point_term_to_add_eV": {"r²SCAN+rVV10": 0.01}}, {"quantity": "reaction energy", "definition": "The energy of the path's end less that of the reactants apart. It's negative where the step releases energy. The product is the minimum in which this path ends, and may not be the lowest.", "eV": {"r²SCAN+rVV10": -0.1, "rev-vdW-DF2": -0.12, "RPBE": 0.37}, "agreement": "The slab's 2 methods with dispersion agree on the sign, and span 0.02 eV. RPBE, without dispersion, has the opposite sign to r²SCAN+rVV10.", "zero_point_term_to_add_eV": {"r²SCAN+rVV10": -0.06}}], "rate_constants": {"about": "log₁₀ of rates in s⁻¹ over one saddle at one site, by harmonic transition-state theory. Each takes its method's energies, and r²SCAN+rVV10's quantum vibrations of the atoms that the zero-point terms cover, with those under 50 cm⁻¹ raised to that. The spread is that of the methods with dispersion. It isn't the whole error, since tunnelling, other paths, anharmonic motion and the other atoms' entropy are left out. None is given where a barrier is too low for the theory, or from a molecule that the method binds by under 3kT. They haven't been checked against measurements, and aren't rates of growth or etching.", "tables": [{"of": "From the gas over the saddle. It's for a free site and an ideal gas at 1 Torr, and holds while adsorbed molecules mostly desorb again. None is given where they would mostly fill the site.", "rates": [{"celsius": 100, "log10_per_second": {"r²SCAN+rVV10": -2.1, "rev-vdW-DF2": -1.7, "RPBE": -7.6}, "spread_in_decades": 0.4}, {"celsius": 200, "log10_per_second": {"r²SCAN+rVV10": -0.9, "rev-vdW-DF2": -0.6, "RPBE": -5.2}, "spread_in_decades": 0.3}, {"celsius": 300, "log10_per_second": {"r²SCAN+rVV10": -0.1, "rev-vdW-DF2": 0.2, "RPBE": -3.6}, "spread_in_decades": 0.3}, {"celsius": 400, "log10_per_second": {"r²SCAN+rVV10": 0.6, "rev-vdW-DF2": 0.8, "RPBE": -2.5}, "spread_in_decades": 0.2}]}, {"of": "From the path's start over the saddle. The molecule can desorb instead, so this doesn't rank gases by how readily they react.", "rates": [{"celsius": 100, "log10_per_second": {"r²SCAN+rVV10": 4.2, "rev-vdW-DF2": 4.5, "RPBE": null}, "spread_in_decades": 0.3}, {"celsius": 200, "log10_per_second": {"r²SCAN+rVV10": 5.8, "rev-vdW-DF2": 6.0, "RPBE": null}, "spread_in_decades": 0.2}, {"celsius": 300, "log10_per_second": {"r²SCAN+rVV10": 6.8, "rev-vdW-DF2": 7.0, "RPBE": null}, "spread_in_decades": 0.2}, {"celsius": 400, "log10_per_second": {"r²SCAN+rVV10": 7.6, "rev-vdW-DF2": 7.8, "RPBE": null}, "spread_in_decades": 0.2}]}, {"of": "Backwards from the path's end over the saddle.", "rates": [{"celsius": 100, "log10_per_second": {"r²SCAN+rVV10": 5.5, "rev-vdW-DF2": 5.6, "RPBE": 6.3}, "spread_in_decades": 0.1}, {"celsius": 200, "log10_per_second": {"r²SCAN+rVV10": 7.0, "rev-vdW-DF2": 7.2, "RPBE": 7.7}, "spread_in_decades": 0.2}, {"celsius": 300, "log10_per_second": {"r²SCAN+rVV10": 8.1, "rev-vdW-DF2": 8.2, "RPBE": 8.6}, "spread_in_decades": 0.1}, {"celsius": 400, "log10_per_second": {"r²SCAN+rVV10": 8.8, "rev-vdW-DF2": 8.9, "RPBE": 9.3}, "spread_in_decades": 0.1}]}]}, "notes": ["A separate search over sites and conformers found no product of this equation alone that lies more than 0.05 eV below this path's."], "states": {"about": "All of these are r²SCAN+rVV10's, unless a key names another method. An atom's number is its place in the cell, and a bonded neighbour is any atom within about 1.3 times the sum of the covalent radii, which at a saddle can be a mere contact. Energies count from the surface before the step, with any arriving gas far away. An imaginary wavenumber is from DFT's curvature along a direction that the optimiser's model gave, so its size is a lower limit. Stiff vibrations are the harmonic ones above 1300 cm⁻¹, of the atoms around the reacting bonds alone. Bader's charges are left out where their basins were doubtful, and on a slab with covalent bonds between like atoms, where their signs can mislead. Löwdin's are on another scale, and are too positive by the electrons that their orbitals miss, as their mean shows. Where a molecule has no bound empty level, its LUMO is a state of its box. The dipole is the whole cell's, and is positive where its positive end is on top.", "in_order": [{"state": "the surface before the step", "is": "a minimum", "bonded_neighbours_Å": {"Al51": "9 Al at 2.82 to 2.83"}, "loewdin_charges_e": {"Al51": 0.05, "mean of all atoms": 0.05}, "work_function_eV": 4.14, "dipole_e_Å": 0.0}, {"state": "the arriving gas", "is": "a molecule of GeH₄", "lengths_Å": {"Ge65–H67": 1.52}, "stiff_vibrations_per_cm": [2165, 2174, 2175, 2175], "bonded_neighbours_Å": {"Ge65": "H67 1.52, H69 1.52, H68 1.52, H66 1.52", "H67": "Ge65 1.52"}, "bader_charges_e": {"Ge65": 1.32, "H67": -0.33}, "loewdin_charges_e": {"Ge65": 0.39, "H67": -0.04, "mean of all atoms": 0.04}, "homo_lumo_gap_eV": {"r²SCAN+rVV10": 8.5}}, {"state": "the path's start", "is": "a minimum", "energy_eV": -0.2, "lengths_Å": {"Ge65–H67": 1.52, "Ge65–Al51": 4.13, "H67–Al51": 3.25}, "stiff_vibrations_per_cm": [2138, 2147, 2150, 2158], "bonded_neighbours_Å": {"Al51": "9 Al at 2.82 to 2.83", "Ge65": "H69 1.52, H66 1.52, H68 1.52, H67 1.52", "H67": "Ge65 1.52"}, "loewdin_charges_e": {"Al51": 0.04, "Ge65": 0.37, "H67": -0.05, "mean of all atoms": 0.05}, "work_function_eV": 4.06, "dipole_e_Å": 0.05}, {"state": "the saddle", "is": "a saddle", "energy_eV": 0.47, "lengths_Å": {"Ge65–H67": 1.83, "Ge65–Al51": 2.76, "H67–Al51": 1.89}, "imaginary_wavenumber_per_cm": 683, "stiff_vibrations_per_cm": [2031, 2100, 2117], "bonded_neighbours_Å": {"Al51": "H67 1.89, Ge65 2.76, 9 Al at 2.81 to 2.90", "Ge65": "H68 1.53, H69 1.53, H66 1.54, H67 1.83, Al51 2.76", "H67": "Ge65 1.83, Al51 1.89"}, "loewdin_charges_e": {"Al51": 0.07, "Ge65": 0.28, "H67": -0.03, "mean of all atoms": 0.05}, "work_function_eV": 4.14, "dipole_e_Å": 0.0}, {"state": "the path's end", "is": "a minimum", "energy_eV": -0.1, "lengths_Å": {"Ge65–H67": 2.88, "Ge65–Al51": 2.52, "H67–Al51": 2.03}, "stiff_vibrations_per_cm": [2053, 2067, 2075], "bonded_neighbours_Å": {"Al51": "H67 2.03, Ge65 2.52, 9 Al at 2.80 to 3.02", "Ge65": "H66 1.54, H68 1.54, H69 1.54, Al51 2.52", "H67": "Al50 1.82, Al55 1.83, Al51 2.03"}, "loewdin_charges_e": {"Al51": 0.06, "Ge65": 0.14, "H67": -0.11, "mean of all atoms": 0.05}, "work_function_eV": 4.45, "dipole_e_Å": -0.19, "other_bonds_since_the_reactants": "Al50–H67 and Al55–H67 formed"}]}, "structures": {"about": "Positions in Å of the reacting groups and the atoms that hold them, with the vacuum along +z. The slab is periodic in its plane, so two bonded atoms may be printed a cell apart. The minima and saddles are r²SCAN+rVV10's.", "the path's start": "Al50 4.23 -0.81 12.91; Al51 2.82 1.63 12.89; Al55 5.64 1.63 12.90; Ge65 1.43 2.36 16.71; H66 1.08 3.76 16.22; H67 2.78 1.94 16.12; H68 0.36 1.38 16.22; H69 1.50 2.34 18.23", "the saddle": "Al50 4.24 -0.82 12.93; Al51 2.81 1.62 12.98; Al55 5.70 1.64 12.84; Ge65 2.82 1.44 15.73; H66 1.83 2.59 15.98; H67 3.65 0.60 14.32; H68 2.23 0.17 16.33; H69 4.13 1.79 16.43", "the path's end": "Al50 4.24 -0.89 12.88; Al51 2.74 1.67 13.16; Al55 5.71 1.66 12.88; Ge65 2.58 1.83 15.67; H66 1.46 2.77 16.14; H67 4.42 0.70 13.75; H68 2.31 0.47 16.33; H69 3.88 2.36 16.29"}, "run_times": ["search for the step's paths with the learned potential PET-MAD and D3(BJ) (69 atoms): 1,120 s on 16 vCPUs (AMD EPYC).", "first guesses at the step's saddles with the learned potential PET-MAD and D3(BJ) (69 atoms): 168 s on 16 vCPUs (Intel Xeon).", "searches for saddles and their ends with a learned potential, and not DFT, 3 runs (69 atoms): 14 to 49 s each on one shared H100.", "turning groups about their bonds, with no energies: 2 s on 4 vCPUs (AMD EPYC).", "relaxations with a learned potential, and not DFT, 2 runs (69 atoms): 6 to 10 s each on one shared H100.", "checks of the proposed structures with the learned potential PET-MAD and D3(BJ), 2 runs (69 atoms): 15 to 56 s each on 8 vCPUs (Intel Xeon).", "r²SCAN+rVV10 relaxation in our DFT code, with the learned potential PET-MAD choosing the steps, 7 runs (64 to 69 atoms): 28 to 286 s each on 16 vCPUs (AMD EPYC, Intel Xeon).", "r²SCAN+rVV10 single point in our DFT code, with a search for lower electronic states, 10 runs (64 to 69 atoms): 92 to 251 s each on 16 vCPUs (AMD EPYC, AMD EPYC 9755, Intel Xeon, Intel Xeon 6975P-C).", "r²SCAN+rVV10 relaxation of a molecule in our DFT code, with the learned potential PET-MAD choosing the steps (5 atoms): 17 s on 8 vCPUs (AMD EPYC).", "r²SCAN+rVV10 single point of a molecule in our DFT code, with a search for lower electronic states (5 atoms): 27 s on 8 vCPUs (AMD EPYC).", "r²SCAN+rVV10 search for saddles and their ends in our DFT code, with the learned potential PET-MAD choosing the steps (69 atoms): 1,924 s on 16 vCPUs (AMD EPYC).", "search for the lowest product with the learned potential PET-MAD and D3(BJ) (69 atoms): 167 s on 16 vCPUs (Intel Xeon).", "rev-vdW-DF2 single point of a molecule in our DFT code, with a search for lower electronic states (5 atoms): 29 s on 8 vCPUs (AMD EPYC 9755).", "RPBE single point of a molecule in our DFT code, with a search for lower electronic states (5 atoms): 15 s on 8 vCPUs (AMD EPYC 9755).", "rev-vdW-DF2 single point in our DFT code, with a search for lower electronic states (64 atoms): 70 s on 16 vCPUs (AMD EPYC).", "RPBE single point in our DFT code, with a search for lower electronic states (64 atoms): 71 s on 16 vCPUs (AMD EPYC).", "rev-vdW-DF2 single points on 3 structures in our DFT code, with a search for lower electronic states (69 atoms): 295 s on 16 vCPUs (AMD EPYC).", "RPBE single points on 3 structures in our DFT code, with a search for lower electronic states (69 atoms): 250 s on 16 vCPUs (AMD EPYC).", "r²SCAN+rVV10 force constants by finite differences in our DFT code, 4 runs (64 to 69 atoms): 44 to 405 s each on 16 vCPUs (AMD EPYC).", "r²SCAN+rVV10 force constants by finite differences in our DFT code (5 atoms): 134 s on 8 vCPUs (AMD EPYC 9755)."]}